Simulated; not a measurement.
{"formula": "AcWO4", "space_group": "C2/c", "property": "band gap", "method": {"name": "HSE06, without phonons or spin–orbit coupling", "program": "dft", "known_error": "In our one test on a magnet of a 4d or 5d metal HSE06's gap was about 2 eV wider than the measured one, and in 44 magnetic insulators of 3d metals it missed by 0.7 eV on average."}, "notes": ["HSE06's band edges were sought on its k-mesh, at points where the ground state's bands lie at or near their edges, and where its own levels pointed to a narrower gap. So a place that symmetry doesn't fix is usually taken from those bands, and is only rough.", "Spin–orbit coupling, which is left out, may change this gap.", "An atomic sphere holds only a third to three quarters of a 4d or 5d ion's spin.", "Coordinates of k are in the reciprocal axes of the conventional cell.", "The remaining notes are on the crystal's structure and ground state.", "The gap in r²SCAN+U may be too narrow, but a U on Mo or W can also open a gap in a crystal that is really a metal.", "The magnetic orders were compared without spin–orbit coupling, which is strong on W, and can change which is lowest.", "r²SCAN+U can choose the wrong magnetic order, or give one to a crystal that really has none.", "A U can give moments to a compound with one d electron that really has none, as it does the metal SrVO₃, and VO₂, whose ions really pair."], "caution": "Some of these results are doubtful; see the notes after them.", "structure": {"cell": {"a": 7.26, "b": 11.851, "c": 5.191, "beta": 128.17}, "sites": [["Ac", "4e", 0, 0.1345, 0.25], ["W", "4e", 0, 0.591, 0.25], ["O", "8f", 0.1267, 0.3008, 0.6385], ["O", "8f", 0.2161, 0.4687, 0.1916]], "relaxed_in": "r²SCAN+U (U = 3 eV on W)", "starting_structure": "a calculated one from the Alexandria database"}, "values": {"band_gap_eV": 1.43, "gap_type": "indirect", "valence_top_at": "near k = (0.42, 0, −0.1)", "conduction_bottom_at": "zone-boundary point k = (0, 1, 0)", "least_direct_gap_eV": 1.55, "least_direct_gap_at": "zone-boundary point k = (0, 1, 0)", "band_gap_with_spin_orbit_eV": null, "sizes_of_the_largest_moments_within_atomic_spheres_μB": {"W": 0.37}}, "ground_state": {"method": "r²SCAN+U", "program": "dft", "energy_above_hull_meV_per_atom": 77, "band_gap_eV": 1.48, "band_gap_with_spin_orbit_eV": 1.48, "magnetic_order": "antiferromagnetic", "kind_of_order_is_decided_in_this_method": false}, "notes_on_the_results": {"notes": ["HSE06 can hold up moments and open a false gap in a compound of a 4d or 5d metal that is really a metal, as many ruthenates and molybdates are.", "HSE06 with spin–orbit coupling isn't set up here for magnets. The change that the coupling makes in r²SCAN+U would leave a gap of 1.43 eV, but what it does to this partly filled shell there needn't hold in HSE06.", "The remaining notes are on the crystal's structure and ground state.", "The lowest calculated mixture of competing phases rests on the fitted energy of W, with which that metal's compounds are usually off by 0.1 eV for each of its atoms, and seldom by over 0.3. Alloys and other metal-rich compounds of W are left out in r²SCAN+U, and one of them might lower the mixture.", "The magnetic order is undecided, since the lowest states are too close to rank with confidence.", "The gap depends on the order: in r²SCAN+U and on the same k-points, another state, with a net moment of 1.0 μB per formula unit, has a gap that is 0.33 eV narrower.", "A U works against bonds between atoms of Mo or W, and favours moments in their place. In this crystal, atoms of Mo or W have moments, and their polyhedra share edges or faces. Not all such neighbours really bond. But if these do, their moments, their couplings and the gap may be false, and a form with shorter bonds may be more stable. An oxide may also seem much more stable than it is: of 36 with such moments, the U lowered the energy above the hull in 28, and by over 100 meV per atom in 11."]}, "run_times": {"this_property": ["HSE06 single point with band energies, 2 runs (12 atoms, 45 k-points, bands at 6 k-points, spin-polarised): 76 s to 2.6 min each on 16 vCPUs (Intel Xeon).", "PBEsol+U single point, 2 runs (12 atoms, 16 k-points, spin-polarised): 26 to 40 s each on 4 vCPUs (Intel Xeon).", "PBEsol+U search for the lowest filling of the orbitals (12 atoms, 16 k-points, spin-polarised, light settings): 84 s on 4 vCPUs (Intel Xeon).", "Together these used 72 vCPU-minutes."]}}